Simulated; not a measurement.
{"formula": "Pb3O2(OH)Cl", "space_group": "Pmc2_1", "property": "band gap", "method": {"name": "HSE06, without phonons or spin–orbit coupling, but for the values that name the coupling", "program": "dft", "known_error": "In our tests on 150 semiconductors to which it gave 1 to 4 eV, HSE06 missed the measured gap by 0.3 eV on average, and was up to about 1 eV too narrow in ionic ones."}, "notes": ["The change that spin–orbit coupling makes to the gap is from HSE06 made self-consistent with it.", "HSE06's band edges weren't searched for again with the coupling, so its gap with that may really be narrower.", "In our tests on five halides of Tl or Pb, HSE06's gap with the coupling was 0.4 to 1.0 eV narrower than the measured one.", "Coordinates of k are in the reciprocal axes of the conventional cell."], "caution": "The crystal's structure or ground state is in some doubt; see the notes after the results.", "structure": {"cell": {"a": 5.791, "b": 6.87, "c": 15.079}, "sites": [["Pb", "2a", 0, 0.0354, 0], ["Pb", "2a", 0, 0.1255, 0.273], ["Pb", "2a", 0, 0.4296, 0.61], ["Pb", "2b", 0.5, 0.0854, 0.6407], ["Pb", "2b", 0.5, 0.2105, 0.8737], ["Pb", "2b", 0.5, 0.2949, 0.4278], ["O", "2a", 0, 0.2002, 0.7248], ["O", "2b", 0.5, 0.1646, 0.0289], ["O", "4c", 0.248, 0.0415, 0.3783], ["O", "4c", 0.2506, 0.2157, 0.5489], ["H", "2a", 0, 0.2797, 0.7785], ["H", "2b", 0.5, 0.2831, 0.0643], ["Cl", "2a", 0, 0.4716, 0.8959], ["Cl", "2b", 0.5, 0.4545, 0.1988]], "relaxed_in": "r²SCAN+rVV10", "starting_structure": "a measured one from the Crystallography Open Database"}, "values": {"band_gap_eV": 3.06, "gap_type": "direct", "valence_top_at": "Γ", "conduction_bottom_at": "Γ", "least_direct_gap_eV": 3.06, "band_gap_with_spin_orbit_eV": 2.94, "least_direct_gap_with_spin_orbit_eV": 2.94}, "ground_state": {"method": "r²SCAN+rVV10", "program": "dft", "energy_above_hull_meV_per_atom": 0, "band_gap_eV": 2.5, "band_gap_with_spin_orbit_eV": 2.38, "magnetic_order": "none"}, "notes_on_the_results": {"notes": ["The valence bands are as high at a point near k = (0.17, 0, 0), to within 0.01 eV.", "The remaining notes are on the crystal's structure and ground state.", "The ground state's band edges weren't searched for again with spin–orbit coupling, so its gap with that may be too wide."]}, "run_times": {"this_property": ["HSE06 single point with band energies (32 atoms, 18 k-points, bands at 8 k-points): 52 s on 32 vCPUs (AMD EPYC).", "HSE06 single point with band energies (32 atoms, 8 k-points, bands at 1 k-point): 34 s on 16 vCPUs (AMD EPYC).", "HSE06+SOC single point with band energies (32 atoms, 8 k-points, bands at 1 k-point): 2.0 min on 32 vCPUs (AMD EPYC).", "Together these used 1.7 vCPU-hours."]}}